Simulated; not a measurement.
{"formula": "Y3Pd12In", "space_group": "P4/mmm", "property": "relaxed structure and formation energy", "method": {"name": "r²SCAN", "program": "dft", "known_error": "On alloys and other crystals with few anions or none in our tests, it missed measured formation enthalpies by 0.05 eV per atom and volumes by 1.5% on average. Its competing phases and elements may have used any of our builds. Put on one zero, their energies agreed within 0.13 meV per atom in nine of ten, but about one magnetic run in fifty ended in another state."}, "notes": ["A learned potential took the relaxation's first steps, and DFT finished it. No distortion of lower symmetry was looked for, except any that an order of spins or orbitals brings, so the crystal may be unstable against one.", "The hull is built from a list of measured and predicted phases of these elements, in the same method. Most of those were relaxed by a learned potential and then loosely by DFT, which in a few left the potential's cell as it was.", "In our tests the cohesive energies of 22 transition metals missed by 0.4 eV per atom on average, and a compound carries its elements' errors in proportion.", "The states at the Fermi level are averaged over about 0.1 eV.", "A label such as Y1 counts that element's sites, in the structure's order.", "The formation energy is relative to hcp Y (ferromagnetic in r²SCAN, unlike the real metal; the moments lower that metal by about 40 meV per Y atom), fcc Pd (ferromagnetic in r²SCAN, unlike the real metal; the moments lower that metal by about 10 meV per Pd atom) and tetragonal In.", "Our list of phases has no other structure of this formula, so none was compared."], "structure": {"cell": {"a": 4.081, "c": 16.222}, "sites": [["Y", "1a", 0, 0, 0], ["Y", "2g", 0, 0, 0.254], ["Pd", "1c", 0.5, 0.5, 0], ["Pd", "1d", 0.5, 0.5, 0.5], ["Pd", "2h", 0.5, 0.5, 0.2529], ["Pd", "4i", 0, 0.5, 0.1264], ["Pd", "4i", 0, 0.5, 0.3803], ["In", "1b", 0, 0, 0.5]], "relaxed_in": "r²SCAN", "before_relaxation": {"source": "a calculated one from the Alexandria database", "space_group": "P4/mmm", "cell": {"a": 4.122, "c": 16.363}, "sites": [["Y", "1a", 0, 0, 0], ["Y", "2g", 0, 0, 0.2542], ["Pd", "1c", 0.5, 0.5, 0], ["Pd", "1d", 0.5, 0.5, 0.5], ["Pd", "2h", 0.5, 0.5, 0.2533], ["Pd", "4i", 0, 0.5, 0.1266], ["Pd", "4i", 0, 0.5, 0.3804], ["In", "1b", 0, 0, 0.5]]}}, "values": {"formation_energy_eV_per_atom": -0.779, "energy_above_hull_meV_per_atom": 8, "cohesive_energy_eV_per_atom": 4.78, "band_gap_eV": 0.0, "states_at_fermi_level_per_eV_per_atom": 0.48, "unenhanced_sommerfeld_coefficient_mJ_per_K2_per_mol_of_atoms": 1.13, "density_g_per_cm3": 10.19, "volume_Å3_per_atom": 16.89, "magnetic_order": "none", "dimensions_of_bonding": 3, "is_polar": false, "nearest_neighbours_Å": {"Pd–In": 2.82, "Pd–Pd": 2.82, "Y–Pd": 2.89}, "neighbours": {"Y1 and Y2": "12 Pd at 2.89 to 2.91 Å [cuboctahedron]", "Pd1, Pd3 and Pd4": "4 Y at 2.89 to 2.91 Å and 8 Pd at 2.89 to 2.91 Å [cuboctahedron]", "Pd2": "8 Pd at 2.82 Å and 4 In at 2.89 Å [cuboctahedron]", "Pd5": "8 Pd (2 at 2.82, 4 at 2.89 and 2 at 2.91 Å), 2 In at 2.82 Å and 2 Y at 2.89 Å [cuboctahedron]", "In": "12 Pd (8 at 2.82 and 4 at 2.89 Å) [cuboctahedron]"}, "shortest_distances_of_other_pairs_Å": {"Y–In": 3.99}, "lowest_mixture_of_other_formulas": [{"formula": "YPd3", "space_group": "Pm-3m", "share_of_atoms": 0.75, "formation_energy_eV_per_atom": -0.883, "structure_is_from": "the Materials Project"}, {"formula": "Pd3In", "space_group": "I4/mmm", "share_of_atoms": 0.25, "formation_energy_eV_per_atom": -0.503, "structure_is_from": "the Materials Project"}], "energy_above_that_mixture_meV_per_atom": 8}, "notes_on_the_results": {"notes": ["The relaxed crystal is itself among the listed phases, one from Alexandria.", "No lower state came from starting with parallel spins."]}, "run_times": {"relaxation_and_ground_state": ["The learned potential PET-MAD, first guess at the structure, which DFT may not use (16 atoms): 10 s on 4 vCPUs (Intel Xeon).", "r²SCAN single point, 4 runs (16 atoms): from 19 s (144 k-points, light settings) to 46 s (144 k-points, spin-polarised, light settings) on 4 vCPUs (Intel Xeon), summing to 2.2 min.", "r²SCAN single point (16 atoms, 768 k-points): 13 s on 16 vCPUs (AMD EPYC).", "r²SCAN relaxation (16 atoms, 243 k-points, 4 steps): 19 s on 16 vCPUs (Intel Xeon).", "r²SCAN single point with band energies (16 atoms, 196 k-points, bands at 103 k-points): 18 s on 16 vCPUs (Intel Xeon).", "Together these used 23 vCPU-minutes."]}}